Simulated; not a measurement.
{"formula": "Ca2Zn15In2", "space_group": "R-3m", "property": "electric field gradients and quadrupole couplings", "method": {"name": "r²SCAN", "program": "dft", "known_error": "In our tests on 74 crystals, 83 quadrupole couplings of various elements lay typically 10% from the measured ones, and within 25% four times in five, though small ones can be far off."}, "notes": ["The gradients are for atoms at rest. Vzz is the tensor's principal value of largest size. A coupling is the size of eQVzz/h, for the isotope's tabulated quadrupole moment Q (Stone, IAEA, INDC(NDS)-0833, 2021). A site's number counts its element's sites in the structure's order.", "Spin–orbit coupling is left out, which can move the gradients at and beside In. In our tests it moved some heavy elements' by next to nothing, and Bi's in Bi₂Se₃ by over half."], "caution": "Some of these results are doubtful; see the notes after them.", "values": {"sites": {"Ca": {"Vzz_1e21_V_per_m2": 0.21, "asymmetry": 0.0, "isotope": "43Ca", "quadrupole_coupling_size_MHz": 0.211, "highest_NQR_line_MHz": 0.045}, "Zn1": {"Vzz_1e21_V_per_m2": -1.89, "asymmetry": 0.08, "isotope": "67Zn", "quadrupole_coupling_size_MHz": 5.58, "highest_NQR_line_MHz": 1.67}, "Zn2": {"Vzz_1e21_V_per_m2": 3.38, "asymmetry": 0.36, "isotope": "67Zn", "quadrupole_coupling_size_MHz": 9.98, "highest_NQR_line_MHz": 2.92}, "Zn3": {"Vzz_1e21_V_per_m2": -1.11, "asymmetry": 0.8, "isotope": "67Zn", "quadrupole_coupling_size_MHz": 3.29, "highest_NQR_line_MHz": 0.9}, "In": {"Vzz_1e21_V_per_m2": -7.56, "asymmetry": 0.0, "Vzz_axis": "along c (towards a neighbouring In)", "isotope": "115In", "quadrupole_coupling_size_MHz": 141, "highest_NQR_line_MHz": 23.5}}}, "structure": {"cell": {"a": 9.159, "c": 13.162}, "sites": [["Ca", "6c", 0, 0, 0.3437], ["Zn", "9d", 0.5, 0, 0.5], ["Zn", "18f", 0.3077, 0, 0], ["Zn", "18h", 0.1597, 0.8403, 0.4895], ["In", "6c", 0, 0, 0.106]], "relaxed_in": "r²SCAN", "starting_structure": "a calculated one from the Alexandria database"}, "ground_state": {"method": "r²SCAN", "program": "dft", "energy_above_hull_meV_per_atom": 56, "magnetic_order": "none"}, "notes_on_the_results": {"notes": ["By Löwdin's projections, In's p orbital along the axis of Vzz holds 1.04 electrons, and the two across it 1.14 each on average. These counts move charge from anions to cations, so they compare only between sites with like neighbours, and to about 0.03 electron. In our tests an imbalance of under 0.2 electron followed the gradient poorly.", "At Ca, Zn1, Zn2 and Zn3, a coarser mesh of k-points may change the gradient by up to a quarter, or by 0.04 × 10²¹ V/m² where it is small."]}, "run_times": {"this_property": ["r²SCAN single point with electric field gradients, 2 runs (19 atoms): 36 s (720 k-points) and 42 s (7×7×7 k-mesh) on 16 vCPUs (Intel Xeon).", "r²SCAN single point (19 atoms, 7×7×7 k-mesh): 30 s on 16 vCPUs (Intel Xeon).", "Together these used 29 vCPU-minutes."]}}